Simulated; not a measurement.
{"formula": "Ag3VSe3S", "space_group": "R3m", "property": "point defect", "of": {"defect": "interstitial S"}, "method": {"name": "HSE06 supercell at one k-point, with the atoms held where r²SCAN+rVV10 left them after a search in PBEsol, and corrected for its size", "program": "VASP 6.6.1, with our DFT code for the band gap and the permittivities, and pydefect 0.10.1 for the correction"}, "notes": ["Charges from +2 to −2 were calculated, in a supercell of 48 atoms whose images lie 10.3 Å apart. There, at one mean-value k-point, away from Γ, VASP relaxed 17 defect structures with PBEsol, and then, with r²SCAN+rVV10, the best at each charge that the defect held. A relaxation stops, often at its first step in the second functional, once it is predicted to gain under 4 meV more in the first or 8 meV in the second, and that gain is counted. One that runs out of steps may have up to 50 meV left. The size correction (after Kumagai and Oba) uses a static permittivity of 6.5 to 6.9 by axis.", "The remaining notes are on the crystal's structure and ground state.", "r²SCAN+rVV10 puts Cu's and Ag's filled d levels too high, so such a compound's gap is typically 0.6 to 1.1 eV too narrow, and can close."], "caution": "Some of these results are doubtful; see the notes after them.", "structure": {"cell": {"a": 8.378, "c": 10.852}, "sites": [["Ag", "9b", 0.1674, 0.8326, 0], ["V", "3a", 0, 0, 0.1655], ["Se", "9b", 0.1562, 0.8438, 0.2374], ["S", "3a", 0, 0, 0.9614]], "relaxed_in": "r²SCAN+rVV10", "starting_structure": "a calculated one from the Open Quantum Materials Database"}, "values": {"host_band_gap_eV": 1.55, "stable_charges": [0, -1], "further_charges_may_be_stable": true, "transition_levels": [{"charges": "0/-1", "above_valence_band_eV": 0.57, "below_conduction_band_eV": 0.98}]}, "ground_state": {"method": "r²SCAN+rVV10", "program": "our DFT code", "energy_above_hull_meV_per_atom": 92, "magnetic_order": "none"}, "notes_on_the_results": {"notes": ["VASP then ran HSE06 on three of the defect's structures and on the perfect cell, with the atoms held. Those are the states that were stable in r²SCAN or might become so, and the hybrid hasn't tested any other charge. The valence-band top is the perfect cell's highest level, moved by r²SCAN's step from its k-point to the true top, and the gap of 1.5 eV is HSE06's by our DFT code.", "A charge of +1 isn't counted, since its last carriers may belong to the host, and stay near the defect only in so small a cell. But it may be a real state of the defect.", "As the Fermi level rises through the gap, the defect's charge seems to go from +1 to 0, then −1. (+1/0) isn't settled, and came out 0.11 eV above the valence-band top and 1.44 eV below the conduction-band bottom. (0/−1) lies 0.57 eV above the valence-band top and 0.98 eV below the conduction-band bottom.", "Counting from the valence-band top, the study from r²SCAN+rVV10's energies, in the same gap, has (0/−1) at 0.83 eV.", "At a charge of −1, with one unpaired electron and 80% of the atoms' spin on one V, it has 1 Se at 2.20 Å and 1 Ag at 2.44 Å, and one Se atom has moved 0.9 Å away from it. At a charge of 0, it has 1 Se at 2.19 Å and 1 Ag at 2.43 Å, and one Se atom has moved 0.8 Å off its site. At a charge of +1, with one unpaired electron and 44% of the atoms' spin on two S and one V, it has 1 S at 2.01 Å and 1 V at 2.23 Å, and one Ag atom has moved 2.1 Å away from it.", "Each charge's spin was chosen at a k-point that splits degenerate levels, and in PBEsol unless another came close there, so a higher one may be the true one. Only its likeliest places were calculated, so a lower one may have been missed. At a charge of +1 it has pushed one Ag so far that it may have taken that atom's site, and left that atom as the interstitial. The two may then cost less apart. Only the nearest neighbours are listed, so longer bonds may be left out."], "on_the_method": {"known_error": "This sort of defect wasn't checked systematically, but donors' levels deeper than 0.1 eV were 0.3 eV from measured ones on average, and anion vacancies' 0.5 eV."}}, "run_times": {"this_property": ["Our DFT code, r²SCAN single point, 2 runs (8 atoms): 10 s (54 k-points) and 15 s (196 k-points) on 4 vCPUs (AMD EPYC).", "Our DFT code, r²SCAN single point with band energies, 3 runs (8 atoms, 108 k-points): from 9 s (bands at 8 k-points) to 44 s (bands at 26 k-points) on 4 vCPUs, summing to 85 s.", "Our DFT code, HSE06 single point with band energies (8 atoms, 80 k-points, bands at 3 k-points): 2.4 min on 16 vCPUs (Intel Xeon).", "Our DFT code, r²SCAN single point with band energies (8 atoms, 108 k-points, bands at 4 k-points): 11 s on 4 vCPUs (Intel Xeon).", "Our DFT code, r²SCAN DFPT Γ-point phonons, permittivity and Born charges with their ground state (8 atoms, 108 k-points, further k-points of its own for the field's response): 53 s on 16 vCPUs (Intel Xeon).", "pydefect, finite-size charge corrections, 17 runs: 2 to 3 s each on 4 vCPUs (AMD EPYC), summing to 35 s.", "Its runs, timed or not, include those on the perfect crystal, and the semilocal search for the defect's structures."]}}